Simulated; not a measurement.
{"material": "amorphous Ge₄₀Zr₄₀Hf₂₀ oxide", "nominal_atomic_percent": {"Ge": 13.33, "Hf": 6.67, "O": 66.67, "Zr": 13.33}, "how_its_cells_were_made": "The learned potential PET-MAD-S 1.6 cooled 6 melts of about 98 atoms (starting temperature 3500 to 4100 K) at 77 to 91 K/ps, with its pressure corrected to DFT's, to 45% of their starting temperature, and then to 300 K in a few ps. VASP, in r²SCAN+rVV10 without spin, then relaxed each glass's atoms and volume at 0 K. Springs kept the hot anions from pairing. So fast a quench leaves more disorder than a real glass has, and the composition may really crystallise or unmix.", "cell": "Number 2 of 6. One cell's values scatter about the glass's.", "atoms_in_the_cell": {"Ge": 13, "Hf": 6, "O": 64, "Zr": 13}, "structure": {"method": "A learned potential's quench, last relaxed in r²SCAN+rVV10 by our DFT code.", "cubic_cell_side_angstrom": 10.719, "positions_angstrom": {"Ge": [[2.67, 10.46, 7.72], [1.64, 5.75, 10.44], [9.74, 2.69, 6.87], [6.64, 6.69, 9.4], [9.54, 9.65, 3.64], [4.09, 0.83, 0.08], [7.32, 4.67, 1.26], [1.68, 10.53, 1.83], [10.62, 4.16, 1.78], [3.47, 5.89, 4.94], [5.83, 7.69, 5.67], [9.29, 10.4, 7.9], [2.84, 3.25, 1.53]], "Hf": [[3.47, 8.51, 10.1], [6.21, 9.69, 8.47], [5.69, 7.11, 2.21], [9.16, 4.05, 9.68], [3.67, 2.94, 6.28], [6.25, 10.21, 2.89]], "O": [[5.27, 7.95, 9.44], [6.48, 5.28, 2.71], [1.53, 3.48, 2.7], [0.88, 5.69, 1.55], [0.43, 6.57, 7.17], [3.0, 10.11, 0.67], [2.12, 0.9, 3.16], [8.34, 3.55, 7.58], [3.89, 6.15, 3.22], [1.79, 0.68, 8.87], [6.73, 8.75, 1.5], [1.99, 9.89, 6.05], [6.94, 6.43, 6.19], [4.97, 2.27, 10.09], [4.0, 7.66, 1.29], [4.87, 4.53, 5.19], [8.87, 2.1, 10.09], [5.7, 9.1, 6.63], [8.25, 5.81, 8.95], [0.23, 3.32, 0.27], [1.59, 9.01, 2.69], [10.29, 0.55, 3.47], [3.89, 0.71, 6.85], [2.69, 5.7, 8.93], [0.12, 5.55, 9.5], [4.37, 10.4, 9.38], [5.28, 3.26, 7.47], [4.42, 3.38, 2.11], [0.15, 3.76, 5.99], [4.28, 2.06, 4.59], [10.11, 8.91, 7.44], [6.4, 1.36, 3.73], [10.24, 1.12, 7.63], [7.62, 8.18, 8.91], [1.87, 7.45, 0.14], [10.7, 3.3, 8.46], [9.07, 4.9, 1.0], [8.03, 0.53, 1.69], [9.82, 3.31, 3.1], [5.36, 0.64, 1.3], [5.66, 5.47, 8.55], [10.25, 8.58, 4.78], [2.62, 1.82, 0.55], [2.54, 4.71, 5.92], [7.05, 3.83, 10.41], [7.68, 10.63, 7.42], [6.17, 8.02, 3.96], [0.35, 0.33, 0.88], [9.47, 8.85, 2.14], [4.17, 7.12, 5.93], [2.93, 4.55, 0.3], [7.97, 10.26, 4.12], [2.77, 3.3, 8.12], [1.96, 1.9, 5.6], [7.31, 3.49, 4.95], [9.68, 10.41, 9.62], [6.62, 6.28, 0.45], [9.44, 1.83, 5.32], [7.06, 10.63, 10.07], [7.26, 3.0, 2.07], [1.9, 6.92, 4.51], [2.54, 8.79, 8.31], [9.74, 7.94, 10.47], [4.44, 9.92, 3.64]], "Zr": [[0.21, 1.39, 9.88], [5.69, 3.3, 3.65], [3.32, 0.28, 4.77], [9.7, 7.28, 8.73], [8.35, 1.73, 3.57], [2.24, 7.19, 2.36], [0.6, 2.2, 4.25], [8.56, 9.44, 0.47], [6.73, 4.47, 6.59], [4.32, 4.05, 9.18], [1.24, 4.72, 7.58], [0.95, 8.11, 5.97], [7.01, 1.72, 0.26]]}}, "density": {"method": "The volume that VASP's r²SCAN+rVV10 gave after the learned potential's quench.", "known_error": "It was 4% from the measured density (root mean square) in 45 oxide glasses and dense films.", "g_per_cm3": 5.7}, "thermal_conductivity": {"method": "Calculated by the harmonic theory of Allen and Feldman, in r²SCAN+rVV10 without spin, by our plane-wave PAW DFT code. That relaxed the cell's atoms again at its volume, to 0.003 eV/Å, and found its force constants by perturbation theory, at 500 eV and Γ. They were interpolated to 4×4×4 wavevectors, with the long-ranged forces of the Born charges. A mode's diffusivity sums its couplings to the others by the heat flux, and we gave that sum's delta function a Gaussian's standard deviation of 1.2 meV, which is four spacings of the lower half of the modes. The modes have Bose–Einstein statistics, and the structure is frozen at every temperature. Anharmonicity, the long free paths of sound waves, any electrons' heat and a film's interfaces are left out.", "known_error": "It usually reads low, and it failed its check on films. For about 55 bulk oxide glasses at room temperature, it gave a median 0.8 of the measured value, and 0.65 to 1.1 for eight in ten. About a quarter of those were measured as diffusivities, which we multiplied by our own heat capacities. For 19 oxide and nitride films the median was 0.8 too, but that range was 0.5 to 1.6, and it predicted the changes between one laboratory's films no better than assuming none. In–Zn and In–Ga–Zn oxides read 0.45 to 0.75, and no oxide of Hf or Zr could be checked. Other temperatures are nearly unchecked, and the cold values can be much lower still, as Si₃N₄'s was at 100 K.", "at_300_k_w_per_m_k": 0.801, "along_x_y_and_z_at_300_k_w_per_m_k": [0.817, 0.804, 0.783], "by_temperature_w_per_m_k": {"100 K": 0.39, "150 K": 0.545, "200 K": 0.658, "250 K": 0.741, "300 K": 0.801, "400 K": 0.878, "500 K": 0.922, "600 K": 0.949}}, "dielectric_response": {"method": "Perturbation theory in r²SCAN+rVV10 by our DFT code, on a shifted 2×2×2 mesh, with the ions' part from the harmonic modes at Γ. One soft mode can dominate that part in a cell.", "known_error": "These weren't themselves checked against measurements. In 356 oxide cells both constants were a median 2% above those of a method in VASP, whose static constant erred by about 25% against measured oxides. That one was 1.6 to 1.8 times too high for five of nine films with much La or Zr, and only 0.4 to 0.6 of the four highest measured constants, those of Nb₂O₅, SrTa₂O₆, LaLuO₃ and a bismuth borate.", "electronic_dielectric_constant": 3.9, "static_dielectric_constant": 14.6, "mean_born_charges_e": {"Ge": 3.75, "Hf": 4.85, "O": -2.23, "Zr": 4.97}}, "run_times": ["r²SCAN+rVV10 relaxation, perturbation theory with a field and Allen–Feldman sums in our DFT code (96 atoms): 556 s on 16 vCPUs (AMD EPYC)."]}